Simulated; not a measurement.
{"formula": "ZrTaCo4", "space_group": "F-43m", "property": "magnetic ground state among collinear orders", "method": {"name": "r²SCAN", "program": "dft", "known_error": "On metals of V to Ni other than oxides and halides in our tests, it told rightly whether a magnet has a net moment or is an antiferromagnet in 82 of 96, made strong magnets' net moments 14% too large on average, and gave moments to 13 of 22 that have no magnetic order. Its competing phases and elements may have used any of our builds. Put on one zero, their energies agreed within 0.13 meV per atom in nine of ten, but about one magnetic run in fifty ended in another state."}, "notes": ["The moments are spins alone, and a site's is that within a sphere whose radius is about 0.4 of its atom's shortest bond.", "The values with spin–orbit coupling rest on a further run, with no atom moved and the spins started along c. All the others leave it out.", "The polarisation is averaged over about 0.1 eV.", "Moments that are too large can reverse the polarisation's sign, as they do in iron.", "r²SCAN puts the magnetic metals Cr, Fe and Co too low in energy beside many of their compounds, so one that has been made can seem unstable, most of all where that element is among its competing phases.", "In our tests r²SCAN made most magnetic metals' net moments too large, a few by over half. A weak moment can be several times too large, and even a large one may not be real."], "caution": "Some of these results are doubtful; see the notes after them.", "structure": {"cell": {"a": 6.844}, "sites": [["Zr", "4a", 0, 0, 0], ["Ta", "4c", 0.25, 0.25, 0.25], ["Co", "16e", 0.6247, 0.6247, 0.6247]], "relaxed_in": "r²SCAN", "starting_structure": "a calculated one from the Materials Project"}, "values": {"magnetic_order": "ferromagnetic", "kind_of_order_is_decided_in_this_method": true, "net_moment_μB_per_formula_unit": 4.97, "magnetisation_T": 0.72, "site_moments_μB": {"Zr": -0.16, "Ta": -0.09, "Co": 1.44}, "spin_polarisation_at_fermi_level_percent": 45, "with_spin_orbit": {"sizes_of_spin_moments_μB": {"Zr": 0.17, "Co": 1.42}, "net_spin_moment_μB_per_formula_unit": 4.83}, "without_it_on_the_same_k_points": {"sizes_of_spin_moments_μB": {"Zr": 0.18, "Co": 1.42}, "net_spin_moment_μB_per_formula_unit": 4.84}, "list_of_orders": [{"order": "parallel spins", "energy_meV_per_magnetic_atom": 0}, {"order": "spins opposed in 1/4 of the Co–Co pairs at 2.42 Å and half at 4.19 Å", "energy_meV_per_magnetic_atom": 32}, {"order": "spins opposed in 1/3 of the Co–Co pairs at 2.42 Å and 2/3 at 4.19 Å", "energy_meV_per_magnetic_atom": 63}, {"order": "spins opposed in 2/3 of the Co–Co pairs at 2.42 Å and 1/3 at 4.19 Å", "energy_meV_per_magnetic_atom": 68}]}, "ground_state": {"method": "r²SCAN", "program": "dft", "energy_above_hull_meV_per_atom": 96}, "notes_on_the_results": {"notes": ["By their coarse meshes of k-points, the list's energies can be several meV off.", "This is the lowest state found from eight collinear starts. The list's distances and energies, per Co, are from rougher runs with fewer k-points, on the structure relaxed from parallel spins. With the two compared states relaxed and with the full k-points, the best other state lies 28 meV per Co higher. The list leaves out further states, from +49 up."]}}